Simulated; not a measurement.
{"formula": "Sc3CSe", "space_group": "P2_1/m", "property": "Bader charges", "method": {"name": "r²SCAN, with Bader's analysis of the density", "program": "our DFT code", "known_error": "In our tests on over 100 crystals, our DFT code's and VASP's mean charges of an element differed by 0.01 e in the median, and by about 0.3 e at most, in perchlorates, where our DFT code's match a calculation with all the electrons."}, "notes": ["Sites are numbered by element in the order of the structure's list, and are given only where an element's atoms differ by 0.05 e or more.", "A Bader charge is not an oxidation state: in a salt it's usually smaller, and in an alloy it also counts how the atoms share the space.", "Our own script averages the atoms' charges, and gives any maximum of the density on a bond between two like atoms of a non-metal or metalloid to those atoms.", "Electrons between the atoms, as in an electride, count as an atom's unless the density has a maximum there.", "The remaining notes are on the crystal's structure and ground state.", "r²SCAN can give a metal moments that are too large, or that the real one lacks, and can choose the wrong order."], "caution": "The crystal's structure or ground state is in some doubt; see the notes after the results.", "structure": {"cell": {"a": 6.474, "b": 3.446, "c": 8.589, "beta": 107.33}, "sites": [["Sc", "2e", 0.0666, 0.25, 0.3732], ["Sc", "2e", 0.2323, 0.25, 0.9253], ["Sc", "2e", 0.5823, 0.25, 0.3194], ["C", "2e", 0.1856, 0.25, 0.6488], ["Se", "2e", 0.7746, 0.25, 0.8222]], "relaxed_in": "r²SCAN", "starting_structure": "a calculated one from the Alexandria database"}, "values": {"mean_charges_e": {"Sc": 1.34, "C": -2.42, "Se": -1.59}, "charges_of_unlike_sites_e": {"Sc1": 1.58, "Sc2": 1.23, "Sc3": 1.2}, "mean_basin_volumes_Å3": {"Sc": 14.2, "C": 19.7, "Se": 29.3}}, "ground_state": {"method": "r²SCAN", "program": "our DFT code", "energy_above_hull_meV_per_atom": 74, "magnetic_order": "antiferromagnetic"}, "notes_on_the_results": {"notes": ["The remaining notes are on the crystal's structure and ground state.", "Another structure of this formula, one built by analogy with a form of Ti₃CSe, in space group Cmcm, lies 59 meV per atom below the crystal."]}, "run_times": {"this_property": ["Our DFT code, r²SCAN single point with Bader charges (20 atoms, 240 k-points, spin-polarised): 2.7 min on 16 vCPUs (Intel Xeon)."]}}